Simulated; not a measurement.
{"material": "amorphous Ba₀.₇Nb₀.₃O₁.₄₅ on 4H-SiC", "family": "amorphous insulators on GaN and silicon carbide", "design": {"channel": "4H-SiC", "host": "Ba", "guest": "Nb", "share": 0.3, "nitrogen": 0}, "what": "one periodic stack of amorphous Ba₀.₇Nb₀.₃O₁.₄₅ and 4H-SiC(0001), with two interfaces", "formula": "Ba24Nb10C120H24O61Si120", "method": "Quenched from the melt with the learned potential PET-MAD, and partly relaxed in r²SCAN with the channel's inner planes held. The barriers use this stack's line-up, HSE06 edges for the channel, and dielectric-dependent PBE0 edges for the vibrating glass. The channel is two mirrored halves, whose backs are capped with hydrogen and face each other across a gap.", "check_against_measurements": {"summary": "Barriers for holes were compared with 18 photoemission values from three groups, mostly of simple oxides on GaN. A change of insulator within one group's values was 0.63 eV off, against 1.03 eV for predicting no change, but among the metal oxides alone it was hardly better than predicting no change. Barriers for electrons failed the same check (1.6 eV off, no better than no change), and oxynitrides, the interface's own dipole and the other properties are unchecked.", "properties": {"barrier for holes": {"bar": "missed, with an error in a change of 0.63 eV, where 0.5 was allowed and predicting no change gives 1.03", "least_change_taken_as_resolved": "0.65 eV"}}, "failed": {"barrier for electrons": "an error in a change of 1.63 eV, against a bar of 0.50 and 1.60 for predicting no change"}}, "known_limit": "Against 12 measured cases on GaN and SiC, ten of this method's conduction edges were within about 0.8 eV, as often high as low. MgO's was about 3 eV too low, and that of an oxide of Al and Ti 1.5 eV too high. So a change in the barrier for electrons between insulators was no better than predicting none.", "caveats": ["By our own rule, a cell is partly crystallised if its cations' strongest Bragg peak is over half a perfect crystal's. Glassy ones have 0.15 to 0.4 of it, and some lie between.", "The hybrid's gaps of these glasses can miss those of real films by about 2 eV either way. Silica's is 9.9 eV against a measured 8.9 (Afanas'ev and Stesmans, 2000), and MgO's barriers on GaN are 2.3 eV for holes and 0.1 for electrons, against a measured 1.2 and 2.8 (Supardan and colleagues, 2019)."], "quench_ps": 13.8, "partly_crystallised": false, "strongest_bragg_peak_of_the_cations": 0.282, "barriers_ev": {"electrons": -0.783, "holes": 2.722}, "r2scan_gap_at_one_k_point_ev": 0.868, "largest_force_left_ev_angstrom": 0.258, "structure_from_learned_potential": {"lattice_angstrom": [[9.228, 5.328, 0.0], [-9.228, 5.328, 0.0], [0.0, 0.0, 49.601]], "sites_fractional": [["Si", 0.0003, 0.495, 0.5533], ["Si", 0.1645, 0.8292, 0.5534], ["Si", 0.9989, 0.9985, 0.5556], ["Si", 0.1677, 0.3375, 0.5536], ["Si", 0.3347, 0.667, 0.5407], ["Si", 0.3333, 0.1699, 0.5526], ["Si", 0.5032, 0.5002, 0.5536], ["Si", 0.662, 0.8326, 0.5542], ["Si", 0.4899, 0.9956, 0.5542], ["Si", 0.663, 0.3313, 0.5546], ["Si", 0.8348, 0.6648, 0.5543], ["Si", 0.8331, 0.1664, 0.5548], ["C", 0.1653, 0.6641, 0.5389], ["C", 0.3286, 0.9995, 0.5401], ["C", 0.1647, 0.1676, 0.541], ["C", 0.3369, 0.5, 0.5392], ["C", 0.5003, 0.8361, 0.5388], ["C", 0.5006, 0.3345, 0.5398], ["C", 0.6672, 0.6674, 0.541], ["C", 0.8316, 0.9982, 0.5415], ["C", 0.6626, 0.1635, 0.5417], ["C", 0.8329, 0.4969, 0.5409], ["C", 0.9996, 0.8325, 0.5408], ["C", 0.9992, 0.3309, 0.5399], ["Si", 0.1645, 0.6662, 0.5006], ["Si", 0.3324, 0.0006, 0.5022], ["Si", 0.1651, 0.1659, 0.5026], ["Si", 0.3341, 0.4982, 0.5007], ["Si", 0.5021, 0.8359, 0.5007], ["Si", 0.5009, 0.3337, 0.502], ["Si", 0.6676, 0.667, 0.5026], ["Si", 0.8337, 0.9997, 0.503], ["Si", 0.666, 0.1667, 0.503], ["Si", 0.8325, 0.4987, 0.5026], ["Si", 0.9998, 0.8339, 0.5027], ["Si", 0.9988, 0.3318, 0.5023], ["C", 0.1667, 0.5, 0.4891], ["C", 0.3333, 0.8333, 0.4891], ["C", 0.1667, 1.0, 0.4891], ["C", 0.3333, 0.3333, 0.4891], ["C", 0.5, 0.6667, 0.4891], ["C", 0.5, 0.1667, 0.4891], ["C", 0.6667, 0.5, 0.4891], ["C", 0.8333, 0.8333, 0.4891], ["C", 0.6667, 1.0, 0.4891], ["C", 0.8333, 0.3333, 0.4891], ["C", 0.0, 0.6667, 0.4891], ["C", 0.0, 0.1667, 0.4891], ["Si", 0.1667, 0.5, 0.451], ["Si", 0.3333, 0.8333, 0.451], ["Si", 0.1667, 1.0, 0.451], ["Si", 0.3333, 0.3333, 0.451], ["Si", 0.5, 0.6667, 0.451], ["Si", 0.5, 0.1667, 0.451], ["Si", 0.6667, 0.5, 0.451], ["Si", 0.8333, 0.8333, 0.451], ["Si", 0.6667, 1.0, 0.451], ["Si", 0.8333, 0.3333, 0.451], ["Si", 0.0, 0.6667, 0.451], ["Si", 0.0, 0.1667, 0.451], ["C", 0.1667, 0.6667, 0.4383], ["C", 0.3333, 0.0, 0.4383], ["C", 0.1667, 0.1667, 0.4383], ["C", 0.3333, 0.5, 0.4383], ["C", 0.5, 0.8333, 0.4383], ["C", 0.5, 0.3333, 0.4383], ["C", 0.6667, 0.6667, 0.4383], ["C", 0.8333, 0.0, 0.4383], ["C", 0.6667, 0.1667, 0.4383], ["C", 0.8333, 0.5, 0.4383], ["C", 0.0, 0.8333, 0.4383], ["C", 0.0, 0.3333, 0.4383], ["Si", 0.1667, 0.6667, 0.4002], ["Si", 0.3333, 0.0, 0.4002], ["Si", 0.1667, 0.1667, 0.4002], ["Si", 0.3333, 0.5, 0.4002], ["Si", 0.5, 0.8333, 0.4002], ["Si", 0.5, 0.3333, 0.4002], ["Si", 0.6667, 0.6667, 0.4002], ["Si", 0.8333, 0.0, 0.4002], ["Si", 0.6667, 0.1667, 0.4002], ["Si", 0.8333, 0.5, 0.4002], ["Si", 0.0, 0.8333, 0.4002], ["Si", 0.0, 0.3333, 0.4002], ["C", 1.0, 0.5, 0.3876], ["C", 0.1667, 0.8333, 0.3876], ["C", 0.0, 0.0, 0.3876], ["C", 0.1667, 0.3333, 0.3876], ["C", 0.3333, 0.6667, 0.3876], ["C", 0.3333, 0.1667, 0.3876], ["C", 0.5, 0.5, 0.3876], ["C", 0.6667, 0.8333, 0.3876], ["C", 0.5, 1.0, 0.3876], ["C", 0.6667, 0.3333, 0.3876], ["C", 0.8333, 0.6667, 0.3876], ["C", 0.8333, 0.1667, 0.3876], ["Si", 1.0, 0.5, 0.3494], ["Si", 0.1667, 0.8333, 0.3494], ["Si", 0.0, 0.0, 0.3494], ["Si", 0.1667, 0.3333, 0.3494], ["Si", 0.3333, 0.6667, 0.3494], ["Si", 0.3333, 0.1667, 0.3494], ["Si", 0.5, 0.5, 0.3494], ["Si", 0.6667, 0.8333, 0.3494], ["Si", 0.5, 1.0, 0.3494], ["Si", 0.6667, 0.3333, 0.3494], ["Si", 0.8333, 0.6667, 0.3494], ["Si", 0.8333, 0.1667, 0.3494], ["C", 0.1667, 0.6667, 0.3367], ["C", 0.3333, 0.0, 0.3367], ["C", 0.1667, 0.1667, 0.3367], ["C", 0.3333, 0.5, 0.3367], ["C", 0.5, 0.8333, 0.3367], ["C", 0.5, 0.3333, 0.3367], ["C", 0.6667, 0.6667, 0.3367], ["C", 0.8333, 0.0, 0.3367], ["C", 0.6667, 0.1667, 0.3367], ["C", 0.8333, 0.5, 0.3367], ["C", 0.0, 0.8333, 0.3367], ["C", 0.0, 0.3333, 0.3367], ["H", 0.1667, 0.6667, 0.3152], ["H", 0.3333, 0.0, 0.3152], ["H", 0.1667, 0.1667, 0.3152], ["H", 0.3333, 0.5, 0.3152], ["H", 0.5, 0.8333, 0.3152], ["H", 0.5, 0.3333, 0.3152], ["H", 0.6667, 0.6667, 0.3152], ["H", 0.8333, 0.0, 0.3152], ["H", 0.6667, 0.1667, 0.3152], ["H", 0.8333, 0.5, 0.3152], ["H", 0.0, 0.8333, 0.3152], ["H", 0.0, 0.3333, 0.3152], ["Si", 0.0031, 0.5051, 0.0001], ["Si", 0.1681, 0.8376, 0.998], ["Si", 0.9994, 0.9992, 0.009], ["Si", 0.1654, 0.3356, 0.9995], ["Si", 0.3314, 0.6663, 0.9998], ["Si", 0.3354, 0.1682, 0.0002], ["Si", 0.4981, 0.4988, 0.0003], ["Si", 0.6626, 0.8307, 0.9985], ["Si", 0.5035, 0.0053, 0.9975], ["Si", 0.6698, 0.3401, 0.9991], ["Si", 0.8313, 0.671, 0.9988], ["Si", 0.8343, 0.1708, 0.9987], ["C", 0.1681, 0.6713, 0.0127], ["C", 0.3347, 0.0025, 0.0118], ["C", 0.1673, 0.1692, 0.0127], ["C", 0.3319, 0.4992, 0.0128], ["C", 0.4992, 0.835, 0.0118], ["C", 0.4993, 0.3341, 0.013], ["C", 0.6634, 0.6659, 0.0124], ["C", 0.8317, 0.0, 0.0125], ["C", 0.6687, 0.1703, 0.0122], ["C", 0.8368, 0.5063, 0.0123], ["C", 0.0006, 0.8333, 0.0136], ["C", 0.0012, 0.3359, 0.0125], ["Si", 0.1673, 0.6679, 0.0504], ["Si", 0.3345, 0.0003, 0.05], ["Si", 0.168, 0.1683, 0.0516], ["Si", 0.3331, 0.5003, 0.0507], ["Si", 0.4995, 0.8335, 0.0499], ["Si", 0.5005, 0.3333, 0.0507], ["Si", 0.6655, 0.6659, 0.0503], ["Si", 0.8315, 0.9997, 0.0513], ["Si", 0.6669, 0.1675, 0.05], ["Si", 0.8338, 0.5009, 0.0502], ["Si", 0.0001, 0.8318, 0.0515], ["Si", 0.0, 0.3344, 0.0504], ["C", 0.1667, 0.5, 0.0633], ["C", 0.3333, 0.8333, 0.0633], ["C", 0.1667, 1.0, 0.0633], ["C", 0.3333, 0.3333, 0.0633], ["C", 0.5, 0.6667, 0.0633], ["C", 0.5, 0.1667, 0.0633], ["C", 0.6667, 0.5, 0.0633], ["C", 0.8333, 0.8333, 0.0633], ["C", 0.6667, 1.0, 0.0633], ["C", 0.8333, 0.3333, 0.0633], ["C", 0.0, 0.6667, 0.0633], ["C", 0.0, 0.1667, 0.0633], ["Si", 0.1667, 0.5, 0.1015], ["Si", 0.3333, 0.8333, 0.1015], ["Si", 0.1667, 1.0, 0.1015], ["Si", 0.3333, 0.3333, 0.1015], ["Si", 0.5, 0.6667, 0.1015], ["Si", 0.5, 0.1667, 0.1015], ["Si", 0.6667, 0.5, 0.1015], ["Si", 0.8333, 0.8333, 0.1015], ["Si", 0.6667, 1.0, 0.1015], ["Si", 0.8333, 0.3333, 0.1015], ["Si", 0.0, 0.6667, 0.1015], ["Si", 0.0, 0.1667, 0.1015], ["C", 0.1667, 0.6667, 0.1142], ["C", 0.3333, 0.0, 0.1142], ["C", 0.1667, 0.1667, 0.1142], ["C", 0.3333, 0.5, 0.1142], ["C", 0.5, 0.8333, 0.1142], ["C", 0.5, 0.3333, 0.1142], ["C", 0.6667, 0.6667, 0.1142], ["C", 0.8333, 0.0, 0.1142], ["C", 0.6667, 0.1667, 0.1142], ["C", 0.8333, 0.5, 0.1142], ["C", 0.0, 0.8333, 0.1142], ["C", 0.0, 0.3333, 0.1142], ["Si", 0.1667, 0.6667, 0.1523], ["Si", 0.3333, 0.0, 0.1523], ["Si", 0.1667, 0.1667, 0.1523], ["Si", 0.3333, 0.5, 0.1523], ["Si", 0.5, 0.8333, 0.1523], ["Si", 0.5, 0.3333, 0.1523], ["Si", 0.6667, 0.6667, 0.1523], ["Si", 0.8333, 0.0, 0.1523], ["Si", 0.6667, 0.1667, 0.1523], ["Si", 0.8333, 0.5, 0.1523], ["Si", 0.0, 0.8333, 0.1523], ["Si", 0.0, 0.3333, 0.1523], ["C", 1.0, 0.5, 0.1649], ["C", 0.1667, 0.8333, 0.1649], ["C", 0.0, 0.0, 0.1649], ["C", 0.1667, 0.3333, 0.1649], ["C", 0.3333, 0.6667, 0.1649], ["C", 0.3333, 0.1667, 0.1649], ["C", 0.5, 0.5, 0.1649], ["C", 0.6667, 0.8333, 0.1649], ["C", 0.5, 1.0, 0.1649], ["C", 0.6667, 0.3333, 0.1649], ["C", 0.8333, 0.6667, 0.1649], ["C", 0.8333, 0.1667, 0.1649], ["Si", 1.0, 0.5, 0.203], ["Si", 0.1667, 0.8333, 0.203], ["Si", 0.0, 0.0, 0.203], ["Si", 0.1667, 0.3333, 0.203], ["Si", 0.3333, 0.6667, 0.203], ["Si", 0.3333, 0.1667, 0.203], ["Si", 0.5, 0.5, 0.203], ["Si", 0.6667, 0.8333, 0.203], ["Si", 0.5, 1.0, 0.203], ["Si", 0.6667, 0.3333, 0.203], ["Si", 0.8333, 0.6667, 0.203], ["Si", 0.8333, 0.1667, 0.203], ["C", 0.1667, 0.6667, 0.2158], ["C", 0.3333, 0.0, 0.2158], ["C", 0.1667, 0.1667, 0.2158], ["C", 0.3333, 0.5, 0.2158], ["C", 0.5, 0.8333, 0.2158], ["C", 0.5, 0.3333, 0.2158], ["C", 0.6667, 0.6667, 0.2158], ["C", 0.8333, 0.0, 0.2158], ["C", 0.6667, 0.1667, 0.2158], ["C", 0.8333, 0.5, 0.2158], ["C", 0.0, 0.8333, 0.2158], ["C", 0.0, 0.3333, 0.2158], ["H", 0.1667, 0.6667, 0.2373], ["H", 0.3333, 0.0, 0.2373], ["H", 0.1667, 0.1667, 0.2373], ["H", 0.3333, 0.5, 0.2373], ["H", 0.5, 0.8333, 0.2373], ["H", 0.5, 0.3333, 0.2373], ["H", 0.6667, 0.6667, 0.2373], ["H", 0.8333, 0.0, 0.2373], ["H", 0.6667, 0.1667, 0.2373], ["H", 0.8333, 0.5, 0.2373], ["H", 0.0, 0.8333, 0.2373], ["H", 0.0, 0.3333, 0.2373], ["Ba", 0.4259, 0.5386, 0.6634], ["Nb", 0.2844, 0.4414, 0.7354], ["O", 0.9955, 0.4004, 0.9184], ["O", 0.6366, 0.2164, 0.793], ["O", 0.4757, 0.4788, 0.9667], ["Ba", 0.6401, 0.0636, 0.6212], ["O", 0.31, 0.3477, 0.7065], ["O", 0.1648, 0.3114, 0.7626], ["Ba", 0.7012, 0.2265, 0.932], ["Ba", 0.2059, 0.9847, 0.6176], ["O", 0.1912, 0.3729, 0.5851], ["Nb", 0.5982, 0.1276, 0.7379], ["Ba", 0.2889, 0.6476, 0.6027], ["O", 0.9498, 0.8915, 0.7153], ["O", 0.6327, 0.8274, 0.5862], ["O", 0.5086, 0.0119, 0.9653], ["Nb", 0.1583, 0.5079, 0.9396], ["O", 0.8396, 0.1735, 0.5873], ["Nb", 0.9777, 0.8936, 0.8607], ["O", 0.7041, 0.0466, 0.7548], ["Ba", 0.612, 0.4417, 0.7713], ["Nb", 0.4835, 0.3371, 0.6135], ["O", 0.8374, 0.6987, 0.9673], ["O", 0.1186, 0.6165, 0.8244], ["Ba", 0.2844, 0.7774, 0.8659], ["Ba", 0.5208, 0.7784, 0.7825], ["O", 0.9749, 0.9595, 0.6571], ["O", 0.5744, 0.8216, 0.6635], ["O", 0.6487, 0.3321, 0.5879], ["O", 0.6159, 0.4892, 0.6369], ["Ba", 0.0589, 0.2602, 0.8872], ["O", 0.422, 0.9613, 0.7641], ["O", 0.6689, 0.8366, 0.9665], ["O", 0.3175, 0.6445, 0.9672], ["Ba", 0.6783, 0.0203, 0.8615], ["O", 0.8362, 0.6594, 0.5867], ["Nb", 0.0144, 0.6866, 0.8072], ["Ba", 0.7612, 0.7767, 0.6201], ["Ba", 0.9068, 0.3084, 0.7728], ["O", 0.883, 0.5437, 0.7849], ["O", 0.5116, 0.7714, 0.8731], ["Ba", 0.9869, 0.4514, 0.6859], ["O", 0.4539, 0.0729, 0.8883], ["O", 0.5002, 0.5563, 0.8134], ["O", 0.219, 0.671, 0.9182], ["Ba", 0.8646, 0.495, 0.6201], ["O", 0.8654, 0.2318, 0.6595], ["O", 0.4704, 0.2092, 0.7407], ["O", 0.2065, 0.5509, 0.7228], ["O", 0.8447, 0.1647, 0.9668], ["Nb", 0.0243, 0.8682, 0.6834], ["Nb", 0.3509, 0.334, 0.9427], ["O", 0.9491, 0.0413, 0.8491], ["O", 0.3419, 0.1607, 0.7971], ["Ba", 0.0442, 0.2204, 0.622], ["O", 0.7649, 0.3122, 0.7341], ["O", 0.1694, 0.9668, 0.8717], ["O", 0.4482, 0.9458, 0.8235], ["O", 0.915, 0.7367, 0.8351], ["O", 0.9649, 0.6804, 0.6727], ["Ba", 0.9783, 0.6877, 0.9318], ["Ba", 0.9093, 0.9966, 0.9426], ["O", 0.5557, 0.054, 0.7034], ["O", 0.2839, 0.4436, 0.921], ["O", 0.1983, 0.1484, 0.9157], ["Ba", 0.4948, 0.828, 0.9319], ["O", 0.4615, 0.9653, 0.5858], ["O", 0.3476, 0.2837, 0.8631], ["O", 0.1638, 0.8038, 0.5854], ["Ba", 0.5715, 0.5844, 0.8633], ["Ba", 0.7822, 0.0131, 0.6895], ["O", 0.0212, 0.5087, 0.9671], ["O", 0.2264, 0.9642, 0.6895], ["O", 0.0226, 0.5038, 0.5854], ["O", 0.8652, 0.8031, 0.8896], ["O", 0.4638, 0.5663, 0.7507], ["Nb", 0.3423, 0.1628, 0.8903], ["O", 0.4975, 0.4904, 0.5866], ["O", 0.3449, 0.1856, 0.5854], ["O", 0.4738, 0.3211, 0.9151], ["Ba", 0.2697, 0.3332, 0.8143], ["O", 0.152, 0.8406, 0.9663], ["O", 0.2179, 0.5843, 0.6532], ["Nb", 0.4485, 0.0655, 0.7963], ["O", 0.812, 0.0792, 0.9039], ["O", 0.3239, 0.3061, 0.6353], ["Ba", 0.4529, 0.2255, 0.6826], ["O", 0.173, 0.3344, 0.966], ["Ba", 0.3475, 0.7945, 0.6874], ["O", 0.0033, 0.9977, 0.5885], ["O", 0.3231, 0.1848, 0.9674], ["O", 0.1305, 0.8522, 0.7892], ["O", 0.6722, 0.359, 0.9675], ["Ba", 0.1905, 0.0353, 0.7483], ["O", 0.4882, 0.1828, 0.6339]]}, "structure_after_r2scan": {"lattice_angstrom": [[9.228, 5.328, 0.0], [-9.228, 5.328, 0.0], [0.0, 0.0, 49.601]], "sites_fractional": [["Si", 0.0011, 0.4948, 0.5525], ["Si", 0.1649, 0.8283, 0.553], ["Si", 0.9991, 0.9972, 0.5551], ["Si", 0.1668, 0.3355, 0.553], ["Si", 0.3349, 0.6668, 0.5414], ["Si", 0.3328, 0.1683, 0.5521], ["Si", 0.5033, 0.4991, 0.5535], ["Si", 0.6631, 0.832, 0.5537], ["Si", 0.4901, 0.9949, 0.5535], ["Si", 0.6626, 0.33, 0.5537], ["Si", 0.8357, 0.663, 0.5542], ["Si", 0.8333, 0.1665, 0.5543], ["C", 0.1655, 0.6637, 0.5385], ["C", 0.3288, 0.9989, 0.5399], ["C", 0.1646, 0.1663, 0.5408], ["C", 0.3368, 0.4995, 0.5394], ["C", 0.5007, 0.835, 0.5388], ["C", 0.5, 0.3335, 0.5397], ["C", 0.6679, 0.6663, 0.5412], ["C", 0.8321, 0.9982, 0.5414], ["C", 0.663, 0.1629, 0.5414], ["C", 0.8329, 0.4958, 0.5407], ["C", 0.9994, 0.8312, 0.5408], ["C", 0.9991, 0.33, 0.5396], ["Si", 0.165, 0.6662, 0.5005], ["Si", 0.3323, 0.0004, 0.502], ["Si", 0.1651, 0.1657, 0.5025], ["Si", 0.3341, 0.4985, 0.5007], ["Si", 0.5017, 0.8353, 0.5006], ["Si", 0.5008, 0.3337, 0.5019], ["Si", 0.6677, 0.6667, 0.5026], ["Si", 0.8338, 0.9996, 0.5029], ["Si", 0.6659, 0.1664, 0.5028], ["Si", 0.8326, 0.4985, 0.5024], ["Si", 0.9998, 0.8337, 0.5026], ["Si", 0.9988, 0.3315, 0.502], ["C", 0.1667, 0.5, 0.4891], ["C", 0.3333, 0.8333, 0.4891], ["C", 0.1667, 1.0, 0.4891], ["C", 0.3333, 0.3333, 0.4891], ["C", 0.5, 0.6667, 0.4891], ["C", 0.5, 0.1667, 0.4891], ["C", 0.6667, 0.5, 0.4891], ["C", 0.8333, 0.8333, 0.4891], ["C", 0.6667, 1.0, 0.4891], ["C", 0.8333, 0.3333, 0.4891], ["C", 0.0, 0.6667, 0.4891], ["C", 0.0, 0.1667, 0.4891], ["Si", 0.1667, 0.5, 0.451], ["Si", 0.3333, 0.8333, 0.451], ["Si", 0.1667, 1.0, 0.451], ["Si", 0.3333, 0.3333, 0.451], ["Si", 0.5, 0.6667, 0.451], ["Si", 0.5, 0.1667, 0.451], ["Si", 0.6667, 0.5, 0.451], ["Si", 0.8333, 0.8333, 0.451], ["Si", 0.6667, 1.0, 0.451], ["Si", 0.8333, 0.3333, 0.451], ["Si", 0.0, 0.6667, 0.451], ["Si", 0.0, 0.1667, 0.451], ["C", 0.1667, 0.6667, 0.4383], ["C", 0.3333, 0.0, 0.4383], ["C", 0.1667, 0.1667, 0.4383], ["C", 0.3333, 0.5, 0.4383], ["C", 0.5, 0.8333, 0.4383], ["C", 0.5, 0.3333, 0.4383], ["C", 0.6667, 0.6667, 0.4383], ["C", 0.8333, 0.0, 0.4383], ["C", 0.6667, 0.1667, 0.4383], ["C", 0.8333, 0.5, 0.4383], ["C", 0.0, 0.8333, 0.4383], ["C", 0.0, 0.3333, 0.4383], ["Si", 0.1667, 0.6667, 0.4002], ["Si", 0.3333, 0.0, 0.4002], ["Si", 0.1667, 0.1667, 0.4002], ["Si", 0.3333, 0.5, 0.4002], ["Si", 0.5, 0.8333, 0.4002], ["Si", 0.5, 0.3333, 0.4002], ["Si", 0.6667, 0.6667, 0.4002], ["Si", 0.8333, 0.0, 0.4002], ["Si", 0.6667, 0.1667, 0.4002], ["Si", 0.8333, 0.5, 0.4002], ["Si", 0.0, 0.8333, 0.4002], ["Si", 0.0, 0.3333, 0.4002], ["C", 1.0, 0.5, 0.3876], ["C", 0.1667, 0.8333, 0.3876], ["C", 0.0, 0.0, 0.3876], ["C", 0.1667, 0.3333, 0.3876], ["C", 0.3333, 0.6667, 0.3876], ["C", 0.3333, 0.1667, 0.3876], ["C", 0.5, 0.5, 0.3876], ["C", 0.6667, 0.8333, 0.3876], ["C", 0.5, 1.0, 0.3876], ["C", 0.6667, 0.3333, 0.3876], ["C", 0.8333, 0.6667, 0.3876], ["C", 0.8333, 0.1667, 0.3876], ["Si", 1.0, 0.5, 0.3494], ["Si", 0.1667, 0.8333, 0.3494], ["Si", 0.0, 0.0, 0.3494], ["Si", 0.1667, 0.3333, 0.3494], ["Si", 0.3333, 0.6667, 0.3494], ["Si", 0.3333, 0.1667, 0.3494], ["Si", 0.5, 0.5, 0.3494], ["Si", 0.6667, 0.8333, 0.3494], ["Si", 0.5, 1.0, 0.3494], ["Si", 0.6667, 0.3333, 0.3494], ["Si", 0.8333, 0.6667, 0.3494], ["Si", 0.8333, 0.1667, 0.3494], ["C", 0.1667, 0.6667, 0.3367], ["C", 0.3333, 0.0, 0.3367], ["C", 0.1667, 0.1667, 0.3367], ["C", 0.3333, 0.5, 0.3367], ["C", 0.5, 0.8333, 0.3367], ["C", 0.5, 0.3333, 0.3367], ["C", 0.6667, 0.6667, 0.3367], ["C", 0.8333, 0.0, 0.3367], ["C", 0.6667, 0.1667, 0.3367], ["C", 0.8333, 0.5, 0.3367], ["C", 0.0, 0.8333, 0.3367], ["C", 0.0, 0.3333, 0.3367], ["H", 0.1667, 0.6667, 0.3152], ["H", 0.3333, 0.0, 0.3152], ["H", 0.1667, 0.1667, 0.3152], ["H", 0.3333, 0.5, 0.3152], ["H", 0.5, 0.8333, 0.3152], ["H", 0.5, 0.3333, 0.3152], ["H", 0.6667, 0.6667, 0.3152], ["H", 0.8333, 0.0, 0.3152], ["H", 0.6667, 0.1667, 0.3152], ["H", 0.8333, 0.5, 0.3152], ["H", 0.0, 0.8333, 0.3152], ["H", 0.0, 0.3333, 0.3152], ["Si", 0.0022, 0.504, 0.9997], ["Si", 0.1679, 0.8369, 0.9981], ["Si", 0.9997, 0.9989, 0.0092], ["Si", 0.1656, 0.3351, 0.9998], ["Si", 0.3301, 0.665, 0.9997], ["Si", 0.3353, 0.1673, 0.0009], ["Si", 0.4986, 0.4986, 0.0006], ["Si", 0.6609, 0.8295, 0.9987], ["Si", 0.5025, 0.0052, 0.9978], ["Si", 0.6693, 0.3394, 0.9988], ["Si", 0.8313, 0.6713, 0.9988], ["Si", 0.834, 0.1699, 0.9991], ["C", 0.1672, 0.67, 0.0123], ["C", 0.3342, 0.0015, 0.0119], ["C", 0.1672, 0.169, 0.0128], ["C", 0.3322, 0.4993, 0.0127], ["C", 0.4977, 0.8342, 0.0116], ["C", 0.4999, 0.334, 0.0129], ["C", 0.6636, 0.6657, 0.0123], ["C", 0.8311, 0.9992, 0.0124], ["C", 0.6685, 0.1701, 0.012], ["C", 0.8362, 0.5056, 0.0119], ["C", 0.0007, 0.8331, 0.0134], ["C", 0.0009, 0.3355, 0.0122], ["Si", 0.1671, 0.6677, 0.0503], ["Si", 0.3342, 0.9999, 0.0501], ["Si", 0.1676, 0.168, 0.0518], ["Si", 0.333, 0.5002, 0.0507], ["Si", 0.499, 0.8331, 0.0499], ["Si", 0.5007, 0.3333, 0.0507], ["Si", 0.6653, 0.6657, 0.0504], ["Si", 0.8315, 0.9994, 0.0514], ["Si", 0.6669, 0.1677, 0.05], ["Si", 0.8338, 0.5009, 0.0501], ["Si", 0.0001, 0.8319, 0.0516], ["Si", 0.0001, 0.3344, 0.0504], ["C", 0.1667, 0.5, 0.0633], ["C", 0.3333, 0.8333, 0.0633], ["C", 0.1667, 1.0, 0.0633], ["C", 0.3333, 0.3333, 0.0633], ["C", 0.5, 0.6667, 0.0633], ["C", 0.5, 0.1667, 0.0633], ["C", 0.6667, 0.5, 0.0633], ["C", 0.8333, 0.8333, 0.0633], ["C", 0.6667, 1.0, 0.0633], ["C", 0.8333, 0.3333, 0.0633], ["C", 0.0, 0.6667, 0.0633], ["C", 0.0, 0.1667, 0.0633], ["Si", 0.1667, 0.5, 0.1015], ["Si", 0.3333, 0.8333, 0.1015], ["Si", 0.1667, 1.0, 0.1015], ["Si", 0.3333, 0.3333, 0.1015], ["Si", 0.5, 0.6667, 0.1015], ["Si", 0.5, 0.1667, 0.1015], ["Si", 0.6667, 0.5, 0.1015], ["Si", 0.8333, 0.8333, 0.1015], ["Si", 0.6667, 1.0, 0.1015], ["Si", 0.8333, 0.3333, 0.1015], ["Si", 0.0, 0.6667, 0.1015], ["Si", 0.0, 0.1667, 0.1015], ["C", 0.1667, 0.6667, 0.1142], ["C", 0.3333, 0.0, 0.1142], ["C", 0.1667, 0.1667, 0.1142], ["C", 0.3333, 0.5, 0.1142], ["C", 0.5, 0.8333, 0.1142], ["C", 0.5, 0.3333, 0.1142], ["C", 0.6667, 0.6667, 0.1142], ["C", 0.8333, 0.0, 0.1142], ["C", 0.6667, 0.1667, 0.1142], ["C", 0.8333, 0.5, 0.1142], ["C", 0.0, 0.8333, 0.1142], ["C", 0.0, 0.3333, 0.1142], ["Si", 0.1667, 0.6667, 0.1523], ["Si", 0.3333, 0.0, 0.1523], ["Si", 0.1667, 0.1667, 0.1523], ["Si", 0.3333, 0.5, 0.1523], ["Si", 0.5, 0.8333, 0.1523], ["Si", 0.5, 0.3333, 0.1523], ["Si", 0.6667, 0.6667, 0.1523], ["Si", 0.8333, 0.0, 0.1523], ["Si", 0.6667, 0.1667, 0.1523], ["Si", 0.8333, 0.5, 0.1523], ["Si", 0.0, 0.8333, 0.1523], ["Si", 0.0, 0.3333, 0.1523], ["C", 1.0, 0.5, 0.1649], ["C", 0.1667, 0.8333, 0.1649], ["C", 0.0, 0.0, 0.1649], ["C", 0.1667, 0.3333, 0.1649], ["C", 0.3333, 0.6667, 0.1649], ["C", 0.3333, 0.1667, 0.1649], ["C", 0.5, 0.5, 0.1649], ["C", 0.6667, 0.8333, 0.1649], ["C", 0.5, 1.0, 0.1649], ["C", 0.6667, 0.3333, 0.1649], ["C", 0.8333, 0.6667, 0.1649], ["C", 0.8333, 0.1667, 0.1649], ["Si", 1.0, 0.5, 0.203], ["Si", 0.1667, 0.8333, 0.203], ["Si", 0.0, 0.0, 0.203], ["Si", 0.1667, 0.3333, 0.203], ["Si", 0.3333, 0.6667, 0.203], ["Si", 0.3333, 0.1667, 0.203], ["Si", 0.5, 0.5, 0.203], ["Si", 0.6667, 0.8333, 0.203], ["Si", 0.5, 1.0, 0.203], ["Si", 0.6667, 0.3333, 0.203], ["Si", 0.8333, 0.6667, 0.203], ["Si", 0.8333, 0.1667, 0.203], ["C", 0.1667, 0.6667, 0.2158], ["C", 0.3333, 0.0, 0.2158], ["C", 0.1667, 0.1667, 0.2158], ["C", 0.3333, 0.5, 0.2158], ["C", 0.5, 0.8333, 0.2158], ["C", 0.5, 0.3333, 0.2158], ["C", 0.6667, 0.6667, 0.2158], ["C", 0.8333, 0.0, 0.2158], ["C", 0.6667, 0.1667, 0.2158], ["C", 0.8333, 0.5, 0.2158], ["C", 0.0, 0.8333, 0.2158], ["C", 0.0, 0.3333, 0.2158], ["H", 0.1667, 0.6667, 0.2373], ["H", 0.3333, 0.0, 0.2373], ["H", 0.1667, 0.1667, 0.2373], ["H", 0.3333, 0.5, 0.2373], ["H", 0.5, 0.8333, 0.2373], ["H", 0.5, 0.3333, 0.2373], ["H", 0.6667, 0.6667, 0.2373], ["H", 0.8333, 0.0, 0.2373], ["H", 0.6667, 0.1667, 0.2373], ["H", 0.8333, 0.5, 0.2373], ["H", 0.0, 0.8333, 0.2373], ["H", 0.0, 0.3333, 0.2373], ["Ba", 0.4161, 0.5191, 0.6642], ["Nb", 0.3118, 0.4319, 0.7362], ["O", 0.9948, 0.3891, 0.9179], ["O", 0.6661, 0.2212, 0.7987], ["O", 0.478, 0.4795, 0.9666], ["Ba", 0.638, 0.0429, 0.6194], ["O", 0.3563, 0.3368, 0.7104], ["O", 0.1811, 0.2965, 0.7615], ["Ba", 0.7027, 0.2206, 0.9331], ["Ba", 0.2084, 0.9809, 0.6171], ["O", 0.1891, 0.3677, 0.5848], ["Nb", 0.6221, 0.1112, 0.7398], ["Ba", 0.2858, 0.6377, 0.6022], ["O", 0.9832, 0.9194, 0.7156], ["O", 0.6362, 0.8282, 0.586], ["O", 0.5081, 0.0142, 0.9655], ["Nb", 0.1565, 0.5021, 0.9396], ["O", 0.8397, 0.1766, 0.587], ["Nb", 0.9727, 0.8682, 0.8594], ["O", 0.7114, 0.0297, 0.7614], ["Ba", 0.6263, 0.4409, 0.7794], ["Nb", 0.4838, 0.3313, 0.6127], ["O", 0.8385, 0.7014, 0.9671], ["O", 0.1843, 0.6212, 0.8145], ["Ba", 0.2776, 0.7776, 0.8665], ["Ba", 0.4802, 0.7411, 0.7908], ["O", 0.9763, 0.9406, 0.6562], ["O", 0.5642, 0.8057, 0.6613], ["O", 0.6464, 0.3293, 0.587], ["O", 0.6165, 0.4766, 0.6378], ["Ba", 0.0553, 0.2411, 0.8883], ["O", 0.4414, 0.9631, 0.7673], ["O", 0.6638, 0.8339, 0.9664], ["O", 0.3139, 0.6404, 0.9668], ["Ba", 0.6834, 0.9836, 0.8616], ["O", 0.838, 0.6521, 0.5867], ["Nb", 0.059, 0.6812, 0.802], ["Ba", 0.7564, 0.7609, 0.6191], ["Ba", 0.922, 0.2826, 0.7745], ["O", 0.907, 0.5277, 0.785], ["O", 0.4887, 0.7516, 0.8748], ["Ba", 0.9928, 0.4355, 0.687], ["O", 0.4308, 0.0447, 0.8921], ["O", 0.4916, 0.5279, 0.8187], ["O", 0.2114, 0.6621, 0.9177], ["Ba", 0.859, 0.4688, 0.6187], ["O", 0.852, 0.2207, 0.6592], ["O", 0.5244, 0.2194, 0.745], ["O", 0.2412, 0.5355, 0.7183], ["O", 0.8449, 0.1634, 0.9669], ["Nb", 0.0472, 0.8784, 0.6844], ["Nb", 0.3487, 0.3309, 0.944], ["O", 0.9543, 0.0188, 0.8459], ["O", 0.3658, 0.1629, 0.7979], ["Ba", 0.0422, 0.2121, 0.6204], ["O", 0.8045, 0.2723, 0.7306], ["O", 0.136, 0.9378, 0.8815], ["O", 0.456, 0.9446, 0.8261], ["O", 0.9938, 0.7478, 0.8331], ["O", 0.003, 0.6886, 0.6797], ["Ba", 0.9804, 0.6872, 0.9324], ["Ba", 0.9081, 0.9896, 0.9461], ["O", 0.555, 0.0197, 0.7071], ["O", 0.2868, 0.442, 0.9203], ["O", 0.19, 0.1435, 0.9196], ["Ba", 0.4864, 0.83, 0.9329], ["O", 0.461, 0.9652, 0.5852], ["O", 0.3188, 0.2426, 0.8649], ["O", 0.1653, 0.8021, 0.585], ["Ba", 0.5307, 0.5479, 0.8725], ["Ba", 0.7802, 0.9963, 0.6873], ["O", 0.0181, 0.5053, 0.9664], ["O", 0.2509, 0.9836, 0.6874], ["O", 0.025, 0.503, 0.5846], ["O", 0.8152, 0.7492, 0.8791], ["O", 0.4763, 0.5583, 0.7553], ["Nb", 0.3261, 0.1406, 0.8944], ["O", 0.4989, 0.4887, 0.5869], ["O", 0.3437, 0.1826, 0.5851], ["O", 0.4661, 0.3143, 0.9147], ["Ba", 0.2634, 0.3077, 0.8161], ["O", 0.1547, 0.8393, 0.9661], ["O", 0.2085, 0.5596, 0.652], ["Nb", 0.4769, 0.072, 0.7986], ["O", 0.8132, 0.0576, 0.904], ["O", 0.323, 0.2971, 0.6344], ["Ba", 0.5005, 0.2281, 0.6808], ["O", 0.174, 0.332, 0.9659], ["Ba", 0.3377, 0.7819, 0.6845], ["O", 0.0032, 0.9958, 0.5881], ["O", 0.3242, 0.1823, 0.9678], ["O", 0.145, 0.8319, 0.7794], ["O", 0.6716, 0.3569, 0.9669], ["Ba", 0.2317, 0.0529, 0.7459], ["O", 0.4927, 0.1759, 0.6326]]}, "definitions": "The barrier for holes is the channel's valence edge less the insulator's, and that for electrons is the insulator's conduction edge less the channel's. By our own rule, the glass's valence edge passes over one filled level for every 20 anions, which in oxides usually puts it 0.2 to 0.7 eV under the highest, and with nitrogen can put it further. Its conduction edge passes over up to as many empty levels that are spread over fewer than ten atoms.", "run_times": ["r²SCAN and HSE06 on the channel's crystal (8 atoms): 8 s on 16 vCPUs (Intel Xeon).", "melt, quench and vibrations of the glass with PET-MAD, 6 runs (98 atoms): 2,192 to 2,291 s each on 4 vCPUs (AMD EPYC).", "r²SCAN relaxation of the glass in the DFT code, 6 runs (98 atoms): 448 to 1,599 s each on 16 vCPUs (AMD EPYC, Intel Xeon).", "levels of the glass in the DFT code, once with HSE06 and twice with dielectric-dependent PBE0, 6 runs (98 atoms): 342 to 1,246 s each on 16 vCPUs (AMD EPYC, Intel Xeon).", "melt and quench of the insulator on the channel with PET-MAD, 10 runs (263 atoms): 698 to 8,855 s each on 16 vCPUs (AMD EPYC, Intel Xeon).", "r²SCAN relaxation of the stack in the DFT code, 10 runs (359 atoms): 239 to 1,002 s each on 16 vCPUs (AMD EPYC, Intel Xeon)."]}